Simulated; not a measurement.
{"formula": "Hf4ON", "space_group": "I4_1md", "property": "Bader charges", "method": {"name": "r²SCAN, with Bader's analysis of the density", "program": "our DFT code", "known_error": "In our tests on over 100 crystals, our DFT code's and VASP's mean charges of an element differed by 0.01 e in the median, and by about 0.3 e at most, in perchlorates, where our DFT code's match a calculation with all the electrons."}, "notes": ["Sites are numbered by element in the order of the structure's list, and are given only where an element's atoms differ by 0.05 e or more.", "A Bader charge is not an oxidation state: in a salt it's usually smaller, and in an alloy it also counts how the atoms share the space.", "Our own script averages the atoms' charges, and gives any maximum of the density on a bond between two like atoms of a non-metal or metalloid to those atoms.", "Electrons between the atoms, as in an electride, count as an atom's unless the density has a maximum there.", "The values leave out spin–orbit coupling."], "values": {"mean_charges_e": {"Hf": 0.88, "O": -1.52, "N": -2.0}, "charges_of_unlike_sites_e": {"Hf1": 0.81, "Hf2": 0.95}, "mean_basin_volumes_Å3": {"Hf": 17.7, "O": 10.0, "N": 11.4}}, "structure": {"cell": {"a": 7.535, "c": 6.496}, "sites": [["Hf", "8b", 0, 0.2077, 0], ["Hf", "8b", 0, 0.2086, 0.4908], ["O", "4a", 0, 0, 0.7452], ["N", "4a", 0, 0, 0.2448]], "relaxed_in": "r²SCAN", "starting_structure": "a calculated one from the Alexandria database"}, "ground_state": {"method": "r²SCAN", "program": "our DFT code", "energy_above_hull_meV_per_atom": 80, "magnetic_order": "none"}, "run_times": {"this_property": ["Our DFT code, r²SCAN single point with Bader charges (12 atoms, 8×8×8 k-mesh): 60 s on 4 vCPUs (Intel Xeon)."]}}